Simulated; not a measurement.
{"formula": "CuCmOTe", "space_group": "P4/nmm", "property": "refractive index and optical absorption", "method": {"name": "r²SCAN by independent particles, moved to HSE06's gap, without excitons, local fields, phonons or spin–orbit coupling", "program": "dft", "known_error": "We have no test on magnets, and in our tests on 54 other crystals with direct gaps over 1.2 eV, it missed the refractive index measured below the gap by 3% on average."}, "notes": ["In a magnet one shift for all transitions is crude, and those within an ion's own shell, which colour many such crystals, are missing. If p, d or f levels of Cm and Te form a band edge, spin–orbit coupling mixes them, which can brighten a weak or forbidden transition, though not one that parity forbids, and can shrink the spread between polarisations. r²SCAN misplaces the f levels of Cm, so the transitions from or to them are unreliable.", "The onsets share the error of HSE06's gap. We have no test on such magnets, and in our tests on four magnetic dioxides of actinides HSE06 missed the measured gap by 0.3 eV on average.", "The remaining notes are on the crystal's structure and ground state.", "Nearly all the compounds of Cm from which the hull is built are copies of like elements' compounds, so a missing competing phase is likelier than usual.", "The gap in r²SCAN is typically 20 to 30% too narrow, by our tests.", "With spin–orbit coupling a gap in r²SCAN is usually too narrow, so it needn't be nearer the real one than the gap without.", "r²SCAN can choose the wrong magnetic order, or give one to a crystal that really has none."], "caution": "Some of these results are doubtful; see the notes after them.", "values": {"refractive_index_at_long_wavelengths": 2.84, "electronic_permittivity": 8.08, "refractive_index_at_589_nm": 3.14, "refractive_index_at_589_nm_by_polarisation": {"across c": 3.16, "along c": 3.08}, "birefringence_at_long_wavelengths": 0.034, "birefringence_at_589_nm": 0.081, "abbe_number": null, "onset_of_direct_absorption_at_1_per_μm_eV": 2.35, "onset_above_band_gap_eV": 0.14, "onset_of_direct_absorption_at_10_per_μm_eV": 2.92, "direct_absorption_at_589_nm_per_μm": 0, "efficiency_of_an_ideal_solar_cell_0.5_μm_thick_by_direct_absorption_percent": 14.3}, "structure": {"origin_choice": 2, "cell": {"a": 4.061, "c": 9.384}, "sites": [["Cu", "2a", 0.75, 0.25, 0], ["Cm", "2c", 0.25, 0.25, 0.3769], ["O", "2b", 0.75, 0.25, 0.5], ["Te", "2c", 0.25, 0.25, 0.8194]], "relaxed_in": "r²SCAN", "starting_structure": "a guess, made by putting other elements into another crystal's structure, with its cell estimated from like compounds, by learned potentials and a fit to DFT's volumes"}, "ground_state": {"method": "r²SCAN", "program": "dft", "energy_above_hull_meV_per_atom": 26, "magnetic_order": "antiferromagnetic"}, "notes_on_the_results": {"notes": ["Every transition is moved up by 0.79 eV, which makes the least direct gap 2.32 eV, as in HSE06. The band gap in HSE06 is 2.21 eV, and without phonons nothing is absorbed between the two.", "The transition across r²SCAN's least direct gap, at Γ, is weak: its Kane energy 2|p|²/m is 0.63 eV, as a mean over polarisations (0.95 across c and 0.00 along c). That is summed over the 2 transitions within about 0.03 eV of the lowest. The first transition at that point whose mean Kane energy is 1 eV or more lies 0.31 eV higher.", "Some polarisation reaches 1 per μm at 2.34 eV, and at 2.72 eV all of them do, a spread of 0.38 eV. By axis, it is first reached at 2.34 eV across c and 2.72 eV along c.", "Up to 9 eV, the mean ε₂, smoothed by 0.1 eV, has peaks of 9.8 at 4.0 eV, 11 at 4.8 eV and 9.2 at 6.5 eV.", "The mean index rises by 0.2844 from 656 to 486 nm, for an Abbe number of 7.5, which doesn't count, since the crystal absorbs at or near those wavelengths.", "Sunlight (AM1.5G) offers 10.5 mA/cm² above the band gap of 2.21 eV, of which a film 500 nm thick on a mirror, with no reflection at its front, absorbs 8.2 by direct transitions. With only the radiative loss of a perfect absorber with that gap, a film's efficiency would be 14.3%.", "Spin–orbit coupling, which is left out, narrows the band gap by an estimated 0.22 eV, and may move the onsets by as much. The absorption at 589 nm could then be much stronger."]}, "run_times": {"this_property": ["HSE06 single point with band energies (8 atoms, 75 k-points, bands at 6 k-points, spin-polarised): 2.0 min on 16 vCPUs (Intel Xeon).", "r²SCAN single point with independent-particle optics, 2 runs (8 atoms, 256 k-points, spin-polarised): 1.9 min (1 k-point for the optics, 38 empty bands) and 15 min (55 empty bands, k·p interpolation between the k-points) on 4 vCPUs (Intel Xeon).", "Together these used 1.7 vCPU-hours."]}}